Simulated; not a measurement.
{"formula": "C9H9N3O5", "space_group": "P-1", "property": "refractive index and optical absorption", "method": {"name": "r²SCAN+rVV10 by independent particles, moved to HSE06's gap, without excitons, local fields, phonons or spin–orbit coupling", "program": "dft", "known_error": "In our tests on three crystals of molecules or rare-gas atoms the refractive index was 6 to 9% too high, partly because their relaxed cells are denser than the measured ones."}, "notes": ["Local fields, which are strong in a molecule or a molecular ion, would lower the index most along its bonds, and can halve the birefringence, though they hardly changed a carbonate's.", "The onsets rest on HSE06's gap, which is too narrow in such crystals, and leave out excitons, which lower a real edge and so take back much of that error, or reverse it. In our two tests, that gap lay 0.3 and 0.4 eV above the measured edge of absorption.", "Coordinates of k are in the reciprocal axes of the conventional cell.", "The remaining notes are on the crystal's structure and ground state.", "In a crystal of molecules, the gap in r²SCAN+rVV10 was typically 35 to 45% narrower than by G₀W₀ in our tests."], "structure": {"cell": {"a": 4.745, "b": 9.993, "c": 10.656, "alpha": 103.88, "beta": 97.66, "gamma": 93.01}, "sites": [["C", "2i", 0.0081, 0.4353, 0.3138], ["C", "2i", 0.0436, 0.2827, 0.3023], ["C", "2i", 0.0539, 0.8606, 0.3492], ["C", "2i", 0.0969, 0.1745, 0.8851], ["C", "2i", 0.0834, 0.8882, 0.2295], ["C", "2i", 0.1705, 0.2319, 0.6451], ["C", "2i", 0.2332, 0.2621, 0.52], ["C", "2i", 0.3146, 0.2677, 0.8756], ["C", "2i", 0.3573, 0.2966, 0.7585], ["H", "2i", 0.0197, 0.4591, 0.2198], ["H", "2i", 0.0715, 0.1515, 0.9772], ["H", "2i", 0.1188, 0.7821, 0.7736], ["H", "2i", 0.1886, 0.7596, 0.5533], ["H", "2i", 0.2005, 0.5402, 0.6586], ["H", "2i", 0.1749, 0.4994, 0.3875], ["H", "2i", 0.2027, 0.9127, 0.4353], ["H", "2i", 0.2541, 0.2582, 0.2786], ["H", "2i", 0.4683, 0.631, 0.2456], ["O", "2i", 0.2734, 0.5982, 0.0173], ["O", "2i", 0.3365, 0.0122, 0.1176], ["O", "2i", 0.4416, 0.3279, 0.0994], ["O", "2i", 0.4816, 0.2987, 0.5113], ["O", "2i", 0.4916, 0.0324, 0.3225], ["N", "2i", 0.013, 0.2454, 0.4241], ["N", "2i", 0.3201, 0.9853, 0.2228], ["N", "2i", 0.5085, 0.3376, 0.995]], "relaxed_in": "r²SCAN+rVV10", "starting_structure": "a measured one from the Crystallography Open Database"}, "values": {"refractive_index_at_long_wavelengths": 1.78, "electronic_permittivity": 3.21, "refractive_index_at_589_nm": 1.84, "refractive_index_at_589_nm_by_polarisation": {"at 35° from b": 1.51, "at 43° from c": 1.99, "at 47° from c": 2.01}, "birefringence_at_long_wavelengths": 0.434, "birefringence_at_589_nm": 0.498, "abbe_number": 16, "onset_of_direct_absorption_at_1_per_μm_eV": 3.34, "onset_above_band_gap_eV": 0.1, "onset_of_direct_absorption_at_10_per_μm_eV": 4.39, "direct_absorption_at_589_nm_per_μm": 0, "efficiency_of_an_ideal_solar_cell_0.5_μm_thick_by_direct_absorption_percent": 2.1}, "ground_state": {"method": "r²SCAN+rVV10", "program": "dft", "energy_above_hull_meV_per_atom": 439, "magnetic_order": "none"}, "notes_on_the_results": {"notes": ["Every transition is moved up by 1.02 eV, which makes the least direct gap 3.25 eV, as in HSE06. That is also its band gap, to within 0.02 eV.", "The transition across r²SCAN+rVV10's least direct gap, at the zone-boundary point k = (0.5, −0.5, 0), is forbidden or nearly so: its Kane energy 2|p|²/m is under 0.01 eV. The first transition at that point whose mean Kane energy is 1 eV or more lies 1.20 eV higher.", "Some polarisation reaches 1 per μm at 3.31 eV, and at 3.41 eV all of them do, a spread of 0.10 eV. The first polarisation lies at 38° from b and the last at 47° from b, 84° apart.", "Up to 10 eV, the mean ε₂, smoothed by 0.1 eV, has 6 peaks, of which the lowest in energy and the most prominent are 0.80 at 3.5 eV, 4.0 at 5.6 eV, 3.4 at 6.2 eV and 1.7 at 7.7 eV.", "The mean indices, the absorption, its onsets and the efficiency are from n and k averaged over the three principal polarisations, whose permittivities are the eigenvalues of the complex tensor. The electronic permittivity is the mean of those eigenvalues in the static limit, and so needn't be the mean index squared.", "The remaining notes are on the crystal's structure and ground state.", "Its volume ends 9% smaller than in the measured structure from which it began. The calculation leaves out thermal and zero-point expansion."]}, "run_times": {"this_property": ["HSE06 single point with band energies (52 atoms, 20 k-points, bands at 8 k-points): 35 s on 32 vCPUs (Intel Xeon).", "r²SCAN+rVV10 single point with independent-particle optics (52 atoms, 36 k-points, 18-point k-mesh for the optics, 211 bands, k·p interpolation between the k-points): 33 s on 16 vCPUs (AMD EPYC).", "r²SCAN+rVV10 single point with independent-particle optics (52 atoms, 36 k-points, 1 k-point for the optics, 67 empty bands): 30 s on 16 vCPUs (Intel Xeon).", "Together these used 35 vCPU-minutes."]}}